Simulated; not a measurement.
{"formula": "CaPtGa6", "space_group": "P4/mmm", "property": "relaxed structure and formation energy", "method": {"name": "r²SCAN", "program": "dft", "known_error": "On alloys and other crystals with few anions or none in our tests, it missed measured formation enthalpies by 0.05 eV per atom and volumes by 1.5% on average. Its competing phases and elements may have used any of our builds. Put on one zero, their energies agreed within 0.13 meV per atom in nine of ten, but about one magnetic run in fifty ended in another state."}, "notes": ["A learned potential took the relaxation's first steps, and DFT finished it. No distortion of lower symmetry was looked for, except any that an order of spins or orbitals brings, so the crystal may be unstable against one.", "The values with spin–orbit coupling rest on a further run, with no atom moved. All the others leave it out.", "The hull is built from a list of measured and predicted phases of these elements, in the same method. Most of those were relaxed by a learned potential and then loosely by DFT, which in a few left the potential's cell as it was.", "In our tests the cohesive energies of 22 transition metals missed by 0.4 eV per atom on average, and a compound carries its elements' errors in proportion.", "The states at the Fermi level are averaged over about 0.1 eV.", "A label such as Ga1 counts that element's sites, in the structure's order.", "The formation energy is relative to fcc Ca, fcc Pt and α-Ga.", "Our list of phases has no other structure of this formula, so none was compared."], "structure": {"cell": {"a": 4.278, "c": 8.21}, "sites": [["Ca", "1a", 0, 0, 0], ["Pt", "1b", 0, 0, 0.5], ["Ga", "2h", 0.5, 0.5, 0.1481], ["Ga", "4i", 0, 0.5, 0.3269]], "relaxed_in": "r²SCAN", "before_relaxation": {"source": "a calculated one from the Open Quantum Materials Database", "space_group": "P4/mmm", "cell": {"a": 4.337, "c": 8.277}, "sites": [["Ca", "1a", 0, 0, 0], ["Pt", "1b", 0, 0, 0.5], ["Ga", "2h", 0.5, 0.5, 0.1483], ["Ga", "4i", 0, 0.5, 0.3274]]}}, "values": {"formation_energy_eV_per_atom": -0.518, "energy_above_hull_meV_per_atom": 0, "cohesive_energy_eV_per_atom": 3.62, "band_gap_eV": 0.0, "states_at_fermi_level_per_eV_per_atom": 0.27, "unenhanced_sommerfeld_coefficient_mJ_per_K2_per_mol_of_atoms": 0.63, "density_g_per_cm3": 7.22, "volume_Å3_per_atom": 18.78, "magnetic_order": "none", "formation_energy_with_spin_orbit_eV_per_atom": -0.512, "band_gap_with_spin_orbit_eV": 0.0, "states_at_fermi_level_with_spin_orbit_per_eV_per_atom": 0.27, "dimensions_of_bonding": 3, "is_polar": false, "nearest_neighbours_Å": {"Ga–Ga": 2.43, "Pt–Ga": 2.57, "Ca–Ga": 3.26}, "neighbours": {"Ca": "16 Ga (8 at 3.26 and 8 at 3.43 Å)", "Pt": "8 Ga at 2.57 Å [cube]", "Ga1": "5 Ga (1 at 2.43 and 4 at 2.59 Å) and 4 Ca at 3.26 Å", "Ga2": "2 Pt at 2.57 Å, 7 Ga (2 at 2.59, 1 at 2.84 and 4 at 3.03 Å) and 2 Ca at 3.43 Å"}, "lowest_mixture_of_other_formulas": [{"formula": "Ca2PtGa10", "space_group": "I4/mmm", "share_of_atoms": 0.812, "formation_energy_eV_per_atom": -0.485, "structure_is_by_analogy": true}, {"formula": "PtGa2", "space_group": "Fm-3m", "share_of_atoms": 0.188, "formation_energy_eV_per_atom": -0.63, "structure_is_from": "the Materials Project"}], "energy_above_that_mixture_meV_per_atom": -5}, "notes_on_the_results": {"notes": ["The relaxed crystal is itself among the listed phases, one from OQMD.", "No moments survive from a start with parallel spins."]}, "run_times": {"relaxation_and_ground_state": ["The learned potential PET-MAD, first guess at the structure, which DFT may not use (8 atoms): 8 s on 4 vCPUs (AMD EPYC).", "r²SCAN single point, 4 runs (8 atoms): from 7 s (192 k-points, light settings) to 18 s (576 k-points) on 4 vCPUs, summing to 47 s.", "r²SCAN relaxation (8 atoms, 294 k-points, 6 steps): 26 s on 4 vCPUs (Intel Xeon).", "r²SCAN single point with band energies (8 atoms, 294 k-points, bands at 158 k-points): 16 s on 4 vCPUs (AMD EPYC).", "r²SCAN single point with density of states (8 atoms, 128 k-points, 1,024-point k-mesh for the density of states): 18 s on 4 vCPUs (AMD EPYC).", "r²SCAN+SOC single point with density of states (8 atoms, 128 k-points, 1,024-point k-mesh for the density of states): 18 s on 16 vCPUs (AMD EPYC).", "Together these used 12 vCPU-minutes."]}}